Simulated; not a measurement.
{"formula": "BaFe(SO4)2", "space_group": "P-1", "property": "effective masses", "method": {"name": "r²SCAN+U without spin–orbit coupling or phonons, as the bare bands' conductivity masses, averaged over each edge's carriers at 300 K", "program": "The DFT code and BoltzTraP2 26.3.1"}, "notes": ["A carrier's mass is the harmonic mean over directions.", "The distance to the next band is the least at one k-point, among the states within 0.1 eV of the edge.", "The moments are held in their order, which a real crystal may have lost at 300 K. Another order, even of nearly the same energy, can halve or double a heavy mass.", "Values are capped at 50 mₑ. A heavier mass is only rough, and the interpolation's noise can make it far too light.", "These masses can depend strongly on the U, and with the same U two codes differed by a quarter in one of our tests. Real carriers in such a crystal may hop as small polarons, which are left out.", "The remaining notes are on the crystal's structure and ground state.", "In our tests on oxides, the gap in r²SCAN with a U missed measured ones by 0.5 eV on average, and was about as often too wide as too narrow.", "r²SCAN+U can choose the wrong magnetic order, or give one to a crystal that really has none.", "With a U, an order of the d orbitals can distort a crystal far more than it really does."], "caution": "Some of these results are doubtful; see the notes after them.", "values": {"electron_mass_mₑ": 26, "electron_masses_by_direction_mₑ": {"along a": 9.1, "at 16° from [1−1−1]": "over 50", "at 30° from [01−1]": "over 50"}, "electron_density_of_states_mass_mₑ": 16, "effective_density_of_conduction_states_at_300_K_per_cm3": 1.6e+21, "distance_to_the_next_conduction_band_of_its_spin_eV": 0.05, "hole_mass_mₑ": "over 50", "hole_masses_by_direction_mₑ": {"at 10° from [101]": "over 50", "at 24° from a": "over 50", "at 5° from the normal to the ac plane": "over 50"}, "hole_density_of_states_mass_mₑ": 32, "effective_density_of_valence_states_at_300_K_per_cm3": 4.6e+21, "distance_to_the_next_valence_band_of_its_spin_eV": 1.47}, "structure": {"cell": {"a": 4.974, "b": 4.979, "c": 7.618, "alpha": 89.46, "beta": 89.02, "gamma": 60.33}, "sites": [["Ba", "1a", 0, 0, 0], ["Fe", "1b", 0, 0, 0.5], ["S", "2i", 0.3289, 0.3357, 0.2626], ["O", "2i", 0.0765, 0.6403, 0.321], ["O", "2i", 0.2705, 0.0848, 0.3236], ["O", "2i", 0.3327, 0.3322, 0.0675], ["O", "2i", 0.3678, 0.7191, 0.678]], "relaxed_in": "r²SCAN+U (U = 2.5 eV on Fe)", "starting_structure": "a calculated one, made by putting other elements into a structure from the Materials Project or the Crystallography Open Database and relaxing it with the learned potential PET-OMat"}, "ground_state": {"method": "r²SCAN+U", "program": "dft", "energy_above_hull_meV_per_atom": 17, "magnetic_order": "antiferromagnetic", "kind_of_order_is_decided_in_this_method": false}, "notes_on_the_results": {"notes": ["Electrons: 9.05 mₑ along a, 440 at 16° from [1−1−1] and 690 at 30° from [01−1], with a harmonic mean of 26.3. Their density-of-states mass, with all bands and valleys, is 15.9 mₑ. At the edge's own wavevector, the next band of its spin lies 0.17 eV higher. Among the states within 0.1 eV of the edge, that vertical distance falls to about 0.05 eV.", "Holes: 210 mₑ at 10° from [101], 730 at 24° from a and 2400 at 5° from the normal to the ac plane, with a harmonic mean of 460. Their density-of-states mass, with all bands and valleys, is 32.2 mₑ. At the edge's own wavevector, the next band of its spin lies 1.54 eV lower. Among the states within 0.1 eV of the edge, that vertical distance falls to about 1.47 eV.", "The magnetic cell is twice as large as the crystal's primitive cell. That folds the bands, so the next band can be the same one, brought from another wavevector.", "The remaining notes are on the crystal's structure and ground state.", "The crystal's relaxation began in space group P-3 with 12 atoms in the primitive cell, and didn't keep that symmetry.", "The magnetic order is undecided, since the lowest states are too close to rank with confidence.", "The gap depends on the order: in r²SCAN+U and on the same k-points, another state, with a net moment of 4.0 μB per formula unit, has a gap that is 0.10 eV narrower."], "on_the_method": {"known_error": "We have no test on magnets or on bands as narrow as its electrons' and holes', whose masses depend strongly on the functional and the U, and whose real carriers often hop as small polarons."}}, "run_times": {"this_property": ["r²SCAN+U single point with band energies, 5 runs (24 atoms, 128 k-points, spin-polarised): from 35 s (bands at 1 k-point) to 87 s (bands at 320 k-points) on 16 vCPUs (AMD EPYC), summing to 5.2 min.", "BoltzTraP2, band interpolation and Boltzmann transport (24 atoms, 6 bands, 227 irreducible k-points): 4 s on 4 vCPUs (AMD EPYC).", "Together these used 83 vCPU-minutes."]}}